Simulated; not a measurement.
{"formula": "Ca2RhAu3Ge4", "space_group": "P-4m2", "property": "optical response and colour of a metal", "method": {"name": "r²SCAN", "program": "dft", "known_error": "In our tests on 21 metals, its reflectance near 633 nm missed the measured one by 4 percentage points in the median, but by 19 to 28 in copper, TiN and AuAl₂, and in an earlier test by 38 in VN."}, "notes": ["The spectrum is that of independent particles, without local fields or spin–orbit coupling. The free electrons' damping isn't calculated, but taken as 0.1 eV. The transitions between bands are smeared by 0.1 eV, and their lifetimes, which would smooth peaks and dips, are left out.", "A reflectance is a flat surface's at normal incidence, and the colour is that of its mirror reflection in daylight. They and ε are means over polarisations. The film is free-standing and has that mean ε, and the sunlight is AM1.5G. The sphere is far smaller than the wavelength, and a value for a range is a mean over photon energy.", "r²SCAN puts the filled d bands of Au too high, so any transitions from them begin too low, in a true metal by some tenths of an eV.", "The lowest plasmon is taken as the first energy at which ε₁ rises through zero with an ε₂ under 2, or under 5 if that zero is sharp. The strongest peak of energy loss can lie far higher. Over 8 eV ε₁ often grazes zero, so the plasmon can be many eV wide, and another zero could have counted. Its energy hasn't been tested against measurement."], "structure": {"cell": {"a": 4.258, "c": 10.912}, "sites": [["Ca", "2g", 0, 0.5, 0.2415], ["Rh", "1a", 0, 0, 0], ["Au", "1b", 0.5, 0.5, 0], ["Au", "2g", 0, 0.5, 0.6459], ["Ge", "1c", 0.5, 0.5, 0.5], ["Ge", "1d", 0, 0, 0.5], ["Ge", "2g", 0, 0.5, 0.8744]], "relaxed_in": "r²SCAN", "starting_structure": "a calculated one from the Alexandria database"}, "values": {"unscreened_plasma_energy_of_free_electrons_eV": 4.87, "least_unscreened_plasma_energy_over_polarisations_eV": 3.74, "polarisation_of_plasmon_and_onset": "across c", "lowest_plasmon_eV": 13.54, "interband_onset_eV": null, "reflectance_percent": {"450 nm": 43, "550 nm": 49, "633 nm": 61, "650 nm": 63}, "permittivity_at_633_nm": {"ε1": -6.5, "ε2": 10}, "interband_ε2": {"0.5 eV": 74, "0.75 eV": 37, "1 eV": 32, "1.25 eV": 20, "1.5 eV": 16, "2 eV": 9.5, "3 eV": 10, "5 eV": 7.0}, "plasmonic_quality_−ε1/ε2_at_633_nm": 0.66, "colour_CIELAB": {"L*": 76, "a*": 7, "b*": 9, "C*": 12}, "sunlight_absorbed_by_an_opaque_piece_percent": 36, "daylight_through_a_10_nm_film_percent": 42, "width_of_hyperbolic_range_eV": 0.0, "absorption_of_a_small_sphere_in_water_um2_per_um3": {"400 to 700 nm": 25, "700 to 1350 nm": 5.1}, "mean_interband_ε2_from_800_to_2500_nm": 31}, "ground_state": {"method": "r²SCAN", "program": "dft", "energy_above_hull_meV_per_atom": 93, "magnetic_order": "none"}, "notes_on_the_results": {"notes": ["The free electrons' plasma energy is 4.87 eV (5.3 across c and 3.7 along c). The plasmon is given for light polarised across c, where the crystal conducts best. That polarisation's ε₁ first rises through zero at 5.15 eV, but with an ε₂ of 5.3 that is too damped to count as a plasmon. The lowest zero that is sharp, or has little loss, is the plasmon at 13.54 eV.", "For light polarised across c, the ε₂ of the transitions between bands is already over 1 at 0.3 eV, the lowest energy that is looked at, so no onset is given. A clear window, in which it stays under 1 just above the plasmon, is looked for only where the plasmon lies under 5 eV.", "At 633 nm, by axis, ε is −8.2 + 8.6i across c and −3.3 + 13i along c. Depending on the polarisation, it reflects 65% across c and 52% along c, a contrast of 13 points.", "The absorption of a small sphere of it in water has no strong, clear peak between 0.5 and 5 eV, but rises to 65 μm² per μm³ by 5 eV. The sphere's plasmon needs ε₁ near −3.5 and a small ε₂.", "From 3.78 eV to 4.94 eV, ε₁ is negative for one polarisation and positive for another, and that is the widest of several such stretches. But to count as hyperbolic it has to be larger in size than ε₂ in both, and no such range is 0.05 eV wide. Within that stretch it comes nearest at 4.72 eV, where ε is −1.1 + 6.7i across c and 0.76 + 9.1i along c."]}, "run_times": {"this_property": ["r²SCAN single point with independent-particle optics (10 atoms, 294 k-points, 147-point k-mesh for the optics, 151 bands, k·p interpolation between the k-points): 1.9 min on 4 vCPUs (Intel Xeon)."]}}